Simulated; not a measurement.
{"material": "Fm-3m Co₂MnAl(100) on I4/mmm KrF₂(101)", "family": "metals on semiconductors and insulators", "design": {"substrate": "KrF2", "film": "Co2MnAl", "fit": 1}, "method": "One abrupt interface between two stoichiometric slabs in vacuum, at 0 K, with the film strained to the substrate. Indices are on the axes of each space group's standard setting. Each crystal was relaxed beforehand in r²SCAN+rVV10 in VASP. The learned potential PET-MAD ranked its faces and endings, and with D3 chose the arrangement, and but for magnetic metals and some other magnets set the film's thinning and inner displacements and each slab's far face, which DFT holds as they are. r²SCAN+rVV10 in our DFT code (PAW, 480 eV, dipole correction) relaxed up to 6 Å on each side of the interface, and the same atoms of each slab alone, for up to three pairs of endings. The values are those of the pair with the highest work of separation less the cost of its two cuts, which is the potential's less what the bare slabs gain in DFT. A further search with PET-MAD and D3 then tried the pairs of endings for which the first had kept no abrupt placing, and kept the lowest abrupt one or, failing that, the lowest that reacts. Its best pair of endings was relaxed in the same way, with its next if that was within 0.5 J/m², unless the potential put them over 1.5 J/m² behind the first search's best. They're ranked against single points of the first search's leading pair on that build, whose relaxed bare substrate they use where they share it. In that ranking the cuts' costs are from the bare slabs' DFT energies. Any lead of under 0.4 J/m² then counts as a tie, as does one against a further pair that rests on the cost of a slab whose two faces are unlike. Band edges are those of the unstrained bulk crystals in HSE06, plus any spin–orbit shift, lined up by the atoms' potentials in each slab's middle, and followed to the interface along any field there. The spin–orbit shifts of KrF₂ are from r²SCAN in VASP.", "check_against_measurements": {"summary": "The barriers were compared with published measurements on 249 pairs, whatever face was measured and with a pair's two barriers related by its measured gap, and were 0.45 eV off for electrons and 0.53 for holes (root mean square), with the largest misses on wide gaps. Their differences between two substrates under one metal beat predicting none, though for electrons only narrowly without the gaps of over 5 eV, but those between two metals on one substrate didn't: they were 0.44 eV off against 0.38, though 70% of those measured at 0.2 eV or more had the right sign. The works were compared with those of 62 pairs, mostly from liquid drops on ceramics or glass and then raised by 28% (the median by which the solid metals' calculated surface energies exceed their liquids' measured surface tensions), and were 0.76 J/m² too high on average, most of all on nitrides, SiC and diamond, and their differences were worse than predicting none (1.04 against 0.54 J/m²). The dipole is unchecked. Where two metals' barriers were calculated to differ by 0.65 eV or more, the measured difference was typically a third of that, so a ranking of metals is the calculation's, and may not hold in real contacts. The 25 electron barriers that were calculated at 0.6 eV or less, with 1.5 eV or more for holes, were 0.5 eV too low on average. About a fifth of the library was added after this comparison: most of its magnets, ordered alloys and semimetals, every crystal of over 24 atoms, and those with Pr, Nd or a noble gas. Eleven electron barriers with those metals, seven of them Cr's, were then 0.77 eV off, or 0.43 without Cr on BN, which was 2.2 eV too low. Three more were stopped unfinished.", "properties": {"electron barrier": {"bar": "missed, with an error in a change of substrate of 0.63 eV, against a bar of 0.40 and 1.31 for predicting no change", "least_change_taken_as_resolved": "0.65 eV"}, "hole barrier": {"bar": "missed, with an error in a change of substrate of 0.80 eV, against a bar of 0.40 and 1.71 for predicting no change", "least_change_taken_as_resolved": "0.8 eV"}}, "failed": {"a barrier's change between two metals on one substrate": "an error of 0.44 eV, against a bar of 0.40 and 0.38 for predicting no change", "work of separation": "an error in a change of 1.04 J/m², against a bar of 0.45 and 0.54 for predicting no change"}}, "known_limit": "Against measurements of liquid metals on crystals with a gap, this method's works of separation did worse than predicting no change. They are those of ideal, clean faces, and can be many times the measured ones, above all on diamond, SiC and nitrides. Our DFT code often warns that a k-mesh, which is shifted off Γ, lacks the crystal's symmetry. For 107 bulk crystals with that warning, the HSE06 gaps were within 0.1 eV of VASP's. Its effect on the slabs is untested.", "warnings": ["r²SCAN often makes a magnetic metal's moments too large, as it may Co₂MnAl's.", "Nothing tests how far the two crystals would react in time, or whether this interface could be grown. Other faces, endings or oxygen contents can give very different values."], "caution": "Some of these results are doubtful; see the notes after them.", "substrate": {"formula": "KrF2", "space_group": "I4/mmm", "lattice_lengths_A": [4.014, 4.014, 6.481], "face": "(101)", "cells_in_the_ending": 1, "outer_planes_before_relaxing": "F, Kr at 1.0 Å, F at 2.0 Å", "on_the_relaxed_bare_face": "each element's outermost atom lies at a depth of 0.0 Å for F and 1.0 Å for Kr", "hse06_gap_eV": 4.64, "r2scan_rvv10_gap_without_spin_orbit_coupling_eV": 3.29, "spin_orbit_coupling_included": true, "bare_ionisation_energy_eV": 9.97, "bare_electron_affinity_eV": 5.33}, "film": {"formula": "Co2MnAl", "space_group": "Fm-3m", "lattice_lengths_A": [5.646, 5.646, 5.646], "face": "(100)", "cells_in_the_ending": 1, "outer_planes_before_relaxing": "MnAl, Co₂ at 1.4 Å, MnAl at 2.8 Å", "on_the_relaxed_bare_face": "each element's outermost atom lies at a depth of 0.0 Å for Mn, 0.1 Å for Al and 1.4 Å for Co", "note": "The lattice lengths are the unstrained crystal's, and the bare levels the strained film's.", "bare_work_function_eV": 3.88}, "fit": "2 cells of Co₂MnAl(100) on 2 of KrF₂(101), with [011] along [010], in 30.6 Å² and 76 atoms; the film is strained by +0.5% and −4.5% in the plane and +2.2% along its normal", "values": {"electron_barrier_eV": 0.48, "hole_barrier_eV": 4.15, "work_of_separation_J_per_m2": 4.61, "shortest_distance_across_A": 1.75, "interface_dipole_eV": -1.94}, "standard_errors": {"electron_barrier_eV": 0.2, "hole_barrier_eV": 0.2, "interface_dipole_eV": 0.2}, "definitions": {"electron_barrier_eV": "The substrate's conduction edge less the Fermi level.", "hole_barrier_eV": "The Fermi level less the substrate's valence edge.", "work_of_separation_J_per_m2": "The energy to part the interface into two relaxed slabs, with the film still strained.", "shortest_distance_across_A": "The shortest distance between an atom of the substrate and one of the film.", "interface_dipole_eV": "How far joining raises the film's levels against the substrate's, from where a common vacuum level puts them.", "standard_errors": "Rough allowances for tied endings, a field in a slab, charge in r²SCAN's bands or a semimetal's gap on the k-mesh. They aren't statistical, and leave out the method's own error."}, "search": ["the learned potential PET-MAD, with D3's dispersion, relaxed 32 placings of 2 pairs of endings in its first search and 32 more in its further one, and has a work of separation of 5.00 J/m² for the reported placing", "KrF₂ ends, before relaxing and in one cell of its face, in F, Kr at 1.0 Å, F at 2.0 Å", "Co₂MnAl ends, before relaxing and in one cell of its face, in MnAl, Co₂ at 1.4 Å, MnAl at 2.8 Å", "the potential has no spin, and was given Ni in place of Co and Cr in place of Mn", "in the search, magnetic Co₂MnAl kept its bulk's structure throughout"], "other_endings": ["in the same functional, on the earlier build, with Co₂MnAl ending in Co₂, MnAl at 1.4 Å, Co₂ at 2.8 Å, which ranks 0.49 J/m² behind: electron barrier 0.42 eV, hole barrier 4.22 eV, dipole −1.44 eV and work of separation 3.97 J/m², with a bare work function of 4.36 eV for Co₂MnAl and Co–F nearest across (its joined cell's furthest atom, of F, moved 2.00 Å; less sure, for charge in r²SCAN's own bands, a rearranged joined cell and the start of a reaction or of mixing)"], "bonding": "shortest distance across 1.75 Å (Al–F, the film's atom first); contacts within 1.17 times their covalent radii and 0.7 Å of both atoms' shortest: Al–F 6.5 per nm² at 1.75 Å, Mn–F 6.5 per nm² at 2.24–2.27 Å, Mn–Kr 3.3 per nm² at 2.87 Å", "magnetism": ["bulk Co₂MnAl is ferromagnetic, with 0.8 µB on Co and 2.9 µB on Mn and 4.1 µB for each formula unit, which came lowest from 10 collinear starts in VASP's r²SCAN before it was relaxed, by 54 meV for each magnetic atom; longer and non-collinear orders weren't tried, and the real crystal's may differ", "in our DFT code, by Hirshfeld's partition and not in VASP's spheres, its magnetic atoms nearest the interface have 3.7 to 4.0 µB on Mn, against 3.7 µB on Mn at the bare face; inside the slab they have 0.8 µB on Co and 2.7 µB on Mn", "with spins started as in the bulk, the joined cell has 49.2 µB, and its parts 49.5"], "moments_of_the_structures_atoms_bohr_magnetons": [0.0, 0.0, -0.0, 0.0, 0.0, 0.0, 0.0, 0.0, 0.0, 0.0, 0.0, 0.0, 0.0, 0.0, 0.0, 0.0, 0.04, 0.03, -0.0, -0.0, 0.0, 0.0, 0.0, 0.0, 0.0, 0.0, 0.0, 0.0, 0.0, 0.0, 0.0, 0.0, 0.0, 0.0, 0.0, 0.02, 1.77, 1.82, 2.9, -0.13, 0.9, 0.89, 2.65, -0.13, 0.79, 0.79, 2.72, -0.13, 0.8, 0.82, 2.73, -0.12, 0.96, 0.86, 3.96, -0.07, 1.77, 1.82, 2.9, -0.13, 0.9, 0.89, 2.65, -0.13, 0.79, 0.79, 2.71, -0.13, 0.81, 0.78, 2.74, -0.13, 0.84, 0.89, 3.66, -0.07], "structure": {"cell_A": [[4.014, 0.0, 0.0], [0.0, 7.624, 0.0], [0.0, 0.0, 50.4]], "symbols": "F Kr F F Kr F F Kr F F Kr F F Kr F F Kr F F Kr F F Kr F F Kr F F Kr F F Kr F F Kr F Co Co Mn Al Co Co Mn Al Co Co Mn Al Co Co Mn Al Co Co Mn Al Co Co Mn Al Co Co Mn Al Co Co Mn Al Co Co Mn Al Co Co Mn Al", "substrate_atoms": 36, "positions_from_the_learned_potential_A": [[1.99, 2.05, 7.4], [1.99, 0.51, 8.52], [4.0, 2.77, 9.64], [4.01, 0.58, 11.18], [2.0, 2.87, 12.33], [2.01, 1.35, 13.48], [4.01, 2.91, 14.88], [4.01, 1.28, 15.88], [2.01, 3.47, 16.89], [2.01, 1.21, 18.29], [4.01, 3.4, 19.3], [0.0, 1.77, 20.31], [2.01, 3.33, 21.7], [2.0, 1.82, 22.87], [2.0, 0.31, 24.09], [0.69, 3.17, 26.59], [1.25, 0.26, 27.33], [2.5, 2.92, 28.69], [4.0, 5.86, 7.4], [4.0, 4.32, 8.52], [1.99, 6.59, 9.64], [2.0, 4.39, 11.18], [4.01, 6.68, 12.33], [0.0, 5.16, 13.48], [2.01, 6.72, 14.88], [2.01, 5.1, 15.88], [0.0, 7.28, 16.89], [4.01, 5.03, 18.29], [2.01, 7.21, 19.3], [2.01, 5.58, 20.31], [4.01, 7.14, 21.7], [0.01, 5.57, 22.77], [0.02, 3.98, 23.88], [3.29, 5.9, 25.86], [2.0, 4.52, 26.18], [0.19, 5.04, 28.68], [3.34, 3.97, 43.0], [1.33, 2.06, 43.0], [1.33, 3.97, 41.56], [3.34, 2.06, 41.56], [1.33, 2.06, 40.12], [3.34, 3.97, 40.12], [3.34, 2.06, 38.68], [1.33, 3.97, 38.68], [3.34, 3.97, 37.23], [1.33, 2.06, 37.23], [1.33, 3.97, 35.79], [3.34, 2.06, 35.79], [1.33, 2.06, 34.35], [3.34, 3.97, 34.35], [3.34, 2.06, 32.91], [1.33, 3.97, 32.91], [3.34, 3.97, 31.47], [1.33, 2.06, 31.47], [1.33, 3.97, 30.02], [3.34, 2.06, 30.02], [3.34, 0.16, 43.0], [1.33, 5.88, 43.0], [1.33, 0.16, 41.56], [3.34, 5.88, 41.56], [1.33, 5.88, 40.12], [3.34, 0.16, 40.12], [3.34, 5.88, 38.68], [1.33, 0.16, 38.68], [3.34, 0.16, 37.23], [1.33, 5.88, 37.23], [1.33, 0.16, 35.79], [3.34, 5.88, 35.79], [1.33, 5.88, 34.35], [3.34, 0.16, 34.35], [3.34, 5.88, 32.91], [1.33, 0.16, 32.91], [3.34, 0.16, 31.47], [1.33, 5.88, 31.47], [1.33, 0.16, 30.02], [3.34, 5.88, 30.02]], "relaxed_positions_A": [[1.99, 2.05, 7.4], [1.99, 0.51, 8.52], [4.0, 2.77, 9.64], [4.01, 0.58, 11.18], [2.0, 2.87, 12.33], [2.01, 1.35, 13.48], [4.01, 2.91, 14.88], [4.01, 1.28, 15.88], [2.01, 3.47, 16.89], [2.01, 1.21, 18.29], [4.01, 3.4, 19.3], [0.0, 1.77, 20.31], [2.01, 3.33, 21.7], [2.0, 1.73, 22.74], [2.0, 0.14, 23.81], [0.78, 3.18, 26.52], [1.29, 0.28, 27.13], [2.75, 2.77, 28.56], [4.0, 5.86, 7.4], [4.0, 4.32, 8.52], [1.99, 6.59, 9.64], [2.0, 4.39, 11.18], [4.01, 6.68, 12.33], [0.0, 5.16, 13.48], [2.01, 6.72, 14.88], [2.01, 5.1, 15.88], [0.0, 7.28, 16.89], [4.01, 5.03, 18.29], [2.01, 7.21, 19.3], [2.01, 5.58, 20.31], [4.01, 7.14, 21.7], [-0.0, 5.53, 22.71], [0.01, 3.89, 23.71], [3.35, 5.85, 25.64], [2.08, 4.5, 26.06], [-0.09, 5.23, 28.52], [3.32, 3.96, 43.0], [1.32, 2.06, 43.0], [1.32, 3.96, 41.56], [3.32, 2.06, 41.56], [1.32, 2.06, 40.12], [3.32, 3.96, 40.12], [3.32, 2.06, 38.68], [1.32, 3.96, 38.68], [3.32, 3.96, 37.24], [1.32, 2.06, 37.24], [1.32, 3.96, 35.79], [3.32, 2.06, 35.79], [1.31, 2.05, 34.34], [3.32, 3.96, 34.34], [3.31, 2.06, 32.91], [1.31, 3.96, 32.92], [3.31, 3.97, 31.5], [1.28, 2.09, 31.43], [1.29, 3.95, 29.79], [3.29, 2.04, 30.06], [3.32, 0.15, 43.0], [1.32, 5.87, 43.0], [1.32, 0.15, 41.56], [3.32, 5.87, 41.56], [1.32, 5.87, 40.12], [3.32, 0.15, 40.12], [3.32, 5.87, 38.68], [1.32, 0.15, 38.68], [3.32, 0.15, 37.24], [1.32, 5.87, 37.24], [1.32, 0.15, 35.79], [3.32, 5.87, 35.79], [1.33, 5.87, 34.34], [3.32, 0.15, 34.33], [3.34, 5.87, 32.91], [1.32, 0.15, 32.88], [3.32, 0.15, 31.43], [1.36, 5.83, 31.42], [1.32, 0.16, 30.0], [3.37, 5.9, 30.04]], "largest_force_eV_per_A": 0.129}, "notes_on_the_results": {"warnings": ["The Fermi level has reached r²SCAN's own conduction band, whose carriers hold it back, so the barriers are less sure. The edges are read just behind the relaxed atoms.", "The joined cell has rearranged, moving an atom of F in KrF₂ by 2.2 Å, and another search could end elsewhere.", "The crystals have begun to react or mix, and the values include that. These atoms have lost at least half of their shortest bonds to their own crystal, and are bonded to the other: 1 Kr of KrF₂ (from F to Mn) and 2 F of KrF₂ (from Kr to Al).", "KrF₂ relaxed to a volume 8% under that of the measured structure from which it started.", "The comparison with measurements was made on an earlier build than this pair's runs, and wasn't repeated on theirs."]}, "run_times": ["structure search with the learned potential PET-MAD and D3 (76 atoms): 238 s on 16 vCPUs (AMD EPYC).", "r²SCAN+rVV10 potentials and edges of a bulk crystal in our DFT code (3 atoms): 4 s on 16 vCPUs (AMD EPYC).", "HSE06 band edges of a bulk crystal in our DFT code (3 atoms): 5 s on 16 vCPUs (AMD EPYC).", "r²SCAN+rVV10 relaxation of a slab in our DFT code, 4 runs (36 to 76 atoms): 98 to 3,309 s each on 16 vCPUs (AMD EPYC, Intel Xeon).", "r²SCAN+rVV10 single point of a slab in our DFT code, 3 runs (36 to 76 atoms): 29 to 945 s each on 16 vCPUs (AMD EPYC).", "structure search with the learned potential PET-MAD and D3 (76 atoms): 243 s on 16 vCPUs (AMD EPYC).", "r²SCAN+rVV10 single point of a slab, with spin, in our DFT code, 2 runs (76 atoms): 287 to 405 s each on 16 vCPUs (AMD EPYC, Intel Xeon).", "r²SCAN+rVV10 single point of a slab in our DFT code (36 atoms): 80 s on 8 vCPUs (Intel Xeon).", "r²SCAN+rVV10 single point of a slab, with spin, in our DFT code, 2 runs (40 atoms): 124 to 293 s each on 8 vCPUs (Intel Xeon).", "potentials and band edges of a bulk crystal in our DFT code, in r²SCAN+rVV10 (3 atoms): 10 s on 16 vCPUs (Intel Xeon).", "r²SCAN+rVV10 relaxation of a slab in our DFT code (76 atoms): 851 s on 16 vCPUs (AMD EPYC).", "r²SCAN+rVV10 relaxation of a slab in our DFT code (40 atoms): 393 s on 8 vCPUs (Intel Xeon).", "energies of bare slabs, with their faces cut and relaxed, in the learned potential PET-MAD with D3 (40 atoms): 17 s on 4 vCPUs (Intel Xeon).", "HSE06 band edges of KrF₂, at listed points and over the zone, in our DFT code (3 atoms): 8 s on 16 vCPUs (AMD EPYC)."]}